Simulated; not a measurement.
{"step": "Ir(CO)3* → Ir(CO)2* + CO*", "face": "Ir(111)", "about": "Part of a network of reactions for the thermal atomic layer deposition of Ir on itself. The slab was cut from the crystal at rev-vdW-DF2's lattice (a = 3.859 Å), and is 11.1 Å thick, with its lowest 67% of atoms held. In rev-vdW-DF2's tests of this slab with Cl, CO and an adatom, a finer k-mesh than the energies' moved an energy of adsorption by up to 0.02 eV (1.0%), a wider cell (where the site was the same) by 0.05 eV (2.3%), and more held layers by 0.06 eV (2.9%), where the percentages are of those energies' mean size.", "method": "Plane-wave PAW DFT in our DFT code. rev-vdW-DF2 made the structures and vibrations, from starts that learned potentials proposed, and r²SCAN+rVV10, optB88-vdW and RPBE are single points on those structures. optB88-vdW is close kin to rev-vdW-DF2, so their agreement shows little, and RPBE has no dispersion, so it binds large fragments too weakly. A star marks what is adsorbed. Each fragment is alone in its cell on a clean face, where a film that grows is crowded and rough. Energies are electronic, with no zero-point energy unless they say so. The slab is Ir96, with its lowest 64 atoms held, in a cell of 1.03 nm² by 30 Å, with a dipole correction. Its k-mesh is 2×2 shifted for structures and 3×3 shifted for energies, which are extrapolated from a Gaussian smearing of 0.2 eV. Each energy had a search for lower electronic states. rev-vdW-DF2's also tested for a magnet, and the other methods have spin only where it found one. Wavenumbers are with the slab held still, so by the reduced mass the stretch of a bond to one of its atoms is too low, by up to about half where that atom is much the lighter. Reactants and products are each at their lowest found, and apart, from runs that aren't among those timed here. Atoms count as bonded within 1.22 times the sum of their covalent radii plus 0.1 Å, and hollows of different stacking aren't told apart.", "search": "The learned potential PET-MAD began 18 scans and 40 guesses with the bonds half made, and refined the lowest, which it also tried at 24 other places. Another learned potential climbed from 32 copies of the lowest tops. DFT tried 2 of the lowest paths, and a lower one may exist. Moves between sites and conformers are taken to be faster than the step. One calculator jumped between all these structures, which is the likely cause of any warning on its trajectory's energy.", "known_errors": ["Against 15 barriers of small molecules on Ru, Rh, Ir and NiAl, derived from measurements (three are those of functionals that match molecular beams, one of them RPBE), the mean absolute error was 0.41 eV (46% of the mean size) in rev-vdW-DF2, 0.50 (55%) in r²SCAN+rVV10, 0.35 (39%) in optB88-vdW and 0.16 (18%) in RPBE. On average rev-vdW-DF2 put the 7 from the gas 0.56 eV (77%) too low, the 5 splittings on the surface 0.29 eV (31%) too low and the 3 recombinations 0.28 eV (22%) too high. In rev-vdW-DF2, 29 differences between them of over 0.2 eV (0.87 on average) were 58% off, and 86% had the right sign. So rev-vdW-DF2 missed our pass mark (0.2 eV and 25%, with differences under 50% off and 85% right in sign). RPBE met it. Trends between faces are barely tested. No measured case had a halogen, a precursor or a large ligand, or was on Mo or a silicide.", "In all 26 whole reactions that were checked against tabulated enthalpies (of metal halides, carbonyls and RuO₄), all four methods put the way from the gaseous precursor to the film too far uphill, by a mean 1.6 to 1.9 eV a molecule (47% to 57% of the mean size). Their spread doesn't show this error, and how it's shared among the steps is unknown.", "A random 162 steps were searched again on PET-MAD alone, about three times as hard and from another seed. In rev-vdW-DF2 its top was over 0.1 eV lower (about 14% of a typical barrier) in 24, and that much higher in 11. Only 10 of the lower ones were converged saddles that lead to the products, and those were at most 0.5 eV lower.", "As a test of the program alone, VASP made r²SCAN+rVV10 single points on the same structures for 1099 steps of smaller fragments without spin. Its barriers differed from our DFT code's by a mean 0.004 eV (0.6% of their mean size), and by at most 0.03."], "outcome": "The top is a saddle that was converged on DFT's forces, with a negative curvature along its mode. DFT relaxations from its two sides gave the structures before and after it. Those could stop at 0.05 eV/Å, so either may be a shelf and no true minimum.", "top_above_the_reactants_eV": {"rev-vdW-DF2": 0.08, "r²SCAN+rVV10": 0.08, "optB88-vdW": 0.05, "RPBE": 0.05, "range": "0.03 eV, of values near zero (0.03 eV without RPBE)"}, "reaction_energy_eV": {"rev-vdW-DF2": -0.28, "r²SCAN+rVV10": -0.33, "optB88-vdW": -0.31, "RPBE": -0.39, "range": "0.11 eV, 34% of their mean size (0.05 eV without RPBE)", "signs": "agree"}, "rates": {"about": "By transition-state theory, at kT/h over the highest in free energy of the top and the two sides, with no tunnelling, diffusion or count of equivalent paths. Where two fragments meet, a constant is per site, and is to be multiplied by both coverages. The adsorbate's atoms vibrate harmonically on a rigid slab, with imaginary modes and those under 50 cm⁻¹ raised to that, which understates the entropy of what is loosely bound.", "°C": [200, 300, 400], "forward": {"rev-vdW-DF2_zero_point_change_to_the_top_eV": -0.01, "rev-vdW-DF2_prefactor_over_the_top_at_300_°C_per_s": "6.4e+12", "log10_rate_constant_per_s": {"rev-vdW-DF2": [12.1, 12.2, 12.3], "r²SCAN+rVV10": [12.0, 12.2, 12.3], "optB88-vdW": [12.4, 12.5, 12.6], "RPBE": [12.4, 12.5, 12.6], "range": [0.4, 0.3, 0.3], "range_without_RPBE": [0.4, 0.3, 0.3]}}, "backward": {"rev-vdW-DF2_zero_point_change_to_the_top_eV": -0.02, "rev-vdW-DF2_prefactor_over_the_top_at_300_°C_per_s": "2.3e+12", "log10_rate_constant_per_s": {"rev-vdW-DF2": [8.7, 9.3, 9.8], "r²SCAN+rVV10": [8.1, 8.9, 9.4], "optB88-vdW": [8.7, 9.4, 9.8], "RPBE": [7.8, 8.7, 9.2], "range": [0.9, 0.7, 0.6], "range_without_RPBE": [0.6, 0.5, 0.4]}}}, "in_rev-vdW-DF2": {"apart": {"Ir(CO)3*": "Ir to 3 Ir; C to 1 Ir", "Ir(CO)2*": "Ir to 3 Ir", "CO*": "C to 1 Ir"}, "along_the_path": {"before": {"eV_against_the_top_on_the_structures_mesh": -0.08, "parting_Ir1–C2_Å": 2.1, "bonded": "Ir to 3 Ir; C to 1 Ir"}, "top": {"eV_against_the_top_on_the_structures_mesh": 0.0, "parting_Ir1–C2_Å": 2.45, "bonded": "Ir to 4 Ir; C to 1 Ir"}, "after": {"eV_against_the_top_on_the_structures_mesh": -0.32, "parting_Ir1–C2_Å": 3.35, "bonded": "Ir to 3 Ir; C to 1 Ir"}}, "at_the_top": {"bonds_to_the_slab_Å": {"Ir1–Ir(s)": [2.59, 2.59, 3.06, 3.07], "C2–Ir(s)": [1.9]}, "own_bonds_Å": {"Ir1–C2": 2.45, "C2–O3": 1.17, "Ir1–C4": 1.88, "C4–O5": 1.15, "Ir1–C6": 1.88, "C6–O7": 1.15}, "bader_charge_e": -0.02, "bader_charges_e": {"Ir1": 0.39, "C2": 0.91, "O3": -1.07, "C4": 0.97, "O5": -1.09, "C6": 0.97, "O7": -1.09}, "work_function_eV": {"clean": 5.75, "with_it": 6.03}, "d_band_centre_of_the_bonded_atoms_when_clean_eV": -2.13, "largest_move_of_a_slab_atom_Å": 0.3, "wavenumbers_cm-1": "138i 37 43 44 60 72 76 79 134 264 417 422 441 452 479 484 487 523 1901 1987 2036", "structure_Å": "Ir1 0.00 0.00 2.14; C2 -2.12 -1.22 2.20; O3 -2.54 -1.46 3.26; C4 -0.46 1.34 3.38; O5 -0.72 2.20 4.11; C6 0.90 -1.08 3.39; O7 1.49 -1.73 4.14; Ir(s) 0.67 -1.29 0.00; Ir(s) -0.80 1.22 0.00; Ir(s) 1.94 1.13 0.05; Ir(s) -2.12 -1.22 0.30"}}, "run_times": ["a search for a fragment's poses with the learned potential PET-MAD (103 atoms): 1,119 s on 16 vCPUs (AMD EPYC).", "a search for a step's saddles with the learned potential PET-MAD (103 atoms): 1,613 s on 16 vCPUs (AMD EPYC).", "rev-vdW-DF2 search for a saddle and its ends in our DFT code, with the learned potential PET-MAD choosing the steps (103 atoms): 1,306 s on 16 vCPUs (AMD EPYC).", "rev-vdW-DF2 relaxation of a slab in our DFT code (96 atoms): 58 s on 16 vCPUs (AMD EPYC).", "rev-vdW-DF2 single point on a slab in our DFT code, with a search for lower electronic states, 3 runs (96 to 103 atoms): 37 to 624 s each on 16 vCPUs (AMD EPYC).", "r²SCAN+rVV10 single point on a slab in our DFT code, with a search for lower electronic states, 2 runs (96 to 103 atoms): 276 to 467 s each on 16 vCPUs (AMD EPYC).", "optB88-vdW single point on a slab in our DFT code, with a search for lower electronic states, 2 runs (96 to 103 atoms): 70 to 127 s each on 16 vCPUs (AMD EPYC).", "RPBE single point on a slab in our DFT code, with a search for lower electronic states, 2 runs (96 to 103 atoms): 52 to 88 s each on 16 vCPUs (AMD EPYC).", "searches for saddles and their ends with a learned potential, and not DFT (103 atoms): 19 s on one shared H100.", "rev-vdW-DF2 force constants of an adsorbate by finite differences in our DFT code, 2 runs (103 atoms): 676 to 880 s each on 16 vCPUs (AMD EPYC)."]}